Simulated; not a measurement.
{"formula": "InNbO4", "space_group": "P2/c", "property": "relaxed structure and ground state", "method": {"name": "optB86b-vdW", "program": "VASP 6.6.1", "in_general": "The crystal is relaxed with density functional theory in VASP, a plane-wave PAW code, using optB86b-vdW, a nonlocal van der Waals functional, with spin. DFT starts from a learned potential's guess (PET-MAD or PET-OMat) where that lies near the starting structure, and from the starting structure too where the guess goes far. A few collinear magnetic orders are tried wherever a moment survives, and the relaxation keeps the starting symmetry unless such an order lowers it. All this is at 0 K, for perfectly ordered crystals, without zero-point energy, spin–orbit coupling or a Hubbard U. VASP gives the energies, forces and stresses, and our own optimiser moves the atoms and the cell, with the stress corrected for the finite cutoff."}, "structure": {"cell": {"a": 4.867, "b": 5.825, "c": 5.169, "beta": 91.02}, "sites": [["In", "2e", 0, 0.1816, 0.25], ["Nb", "2f", 0.5, 0.6774, 0.25], ["O", "4g", 0.2415, 0.1181, 0.5987], ["O", "4g", 0.2846, 0.3987, 0.0613]], "relaxed_in": "optB86b-vdW", "starting_structure": "a measured one from the Crystallography Open Database", "before_relaxation": {"space_group": "P2/c", "cell": {"a": 4.835, "b": 5.771, "c": 5.144, "beta": 91.13}, "sites": [["In", "2e", 0, 0.1825, 0.25], ["Nb", "2f", 0.5, 0.6779, 0.25], ["O", "4g", 0.24, 0.118, 0.599], ["O", "4g", 0.283, 0.398, 0.062]]}}, "values": {"volume_Å3_per_atom": 12.21, "density_g_per_cm3": 6.16, "formation_energy_eV_per_atom": -2.407, "band_gap_eV": 3.21, "least_direct_gap_eV": 3.35, "magnetic_order": "none"}, "measured": ["Measured at an unlisted temperature: a = 4.835 Å, b = 5.771 Å, c = 5.144 Å and β = 91.13° (Brixner and Chen, Materials Research Bulletin 15, 607, 1980; COD 1524100). The relaxed volume is 2.1% larger. In the measured cell, the relaxed fractional coordinates put every atom within 0.01 Å of its measured place."], "notes_on_the_results": {"notes": ["Relaxed InNbO₄: space group P2/c, 12 atoms in the primitive cell, 12.21 Å³ per atom, 6.16 g/cm³", "Neighbours: In has 6 O (2 at 2.13, 2 at 2.17 and 2 at 2.25 Å) [InO₆ octahedron, angles 78 to 107°]. Nb has 6 O (2 at 1.89, 2 at 1.99 and 2 at 2.16 Å) [NbO₆ octahedron, uneven bonds, angles 74 to 102°]. O1 has 1 Nb at 1.89 Å and 2 In at 2.17 and 2.25 Å. O2 has 2 Nb at 1.99 and 2.16 Å and 1 In at 2.13 Å. The shortest Nb–Nb distance is 3.31 Å, In–In 3.34 Å and In–Nb 3.61 Å.", "Formation energy: −2.407 eV per atom, from tetragonal In (space group I4/mmm), bcc Nb (space group Im-3m) and O₂ molecules.", "Magnetism: no moments survive from a start with parallel spins.", "Band gap (optB86b-vdW): 3.21 eV, indirect, from a point near k = (0.32, 0, −0.25) to a point near k = (0.17, 0, 0.49). The least direct gap is 3.35 eV, at the zone-boundary point k = (0, 0.5, 0). Here k is in the reciprocal axes of the conventional cell."]}, "run_times": {"this_calculation": ["VASP, optB86b-vdW single point, 2 runs (12 atoms): 98 s (36 k-points, spin-polarised, light settings) and 2.5 min (150 k-points) on 16 vCPUs (AMD EPYC).", "The learned potential PET-OMat, finite-difference Hessian to precondition DFT's relaxation (12 atoms): 14 s on 4 vCPUs (AMD EPYC).", "VASP, optB86b-vdW relaxation (12 atoms, 36 k-points, 3 steps): 4.2 min on 16 vCPUs (AMD EPYC).", "VASP, optB86b-vdW single point with band energies (12 atoms, 72 k-points, bands at 253 k-points): 5.0 min on 16 vCPUs (AMD EPYC).", "Together these used 3.6 vCPU-hours."]}}